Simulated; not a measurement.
{"formula": "CuGaO2", "space_group": "R-3m", "property": "point defect", "of": {"defect": "Cl on O's site"}, "method": {"name": "r²SCAN supercell at one k-point, searched from several starting structures in PBEsol, corrected for its size, and set against HSE06's band edges", "program": "VASP 6.6.1, with our DFT code for the band edges and the permittivity, and pydefect 0.10.1 for the correction", "known_error": "Twenty donors' levels were 0.15 eV from measured ones on average, but the seven deeper than 0.1 eV were 0.4 off and the worst 1.4; formation energies were 0.5 eV off for Schottky and Frenkel pairs, nearly all in halides, and a like calculation of neutral oxygen vacancies was 0.8 eV off."}, "notes": ["Charges from +1 to −1 were calculated, in a supercell of 80 atoms whose images lie 10.3 Å apart. There, at one mean-value k-point, away from Γ, VASP relaxed nine defect structures with PBEsol, and then, with r²SCAN, the best at each charge that the defect held. A relaxation stops, often at its first step in the second functional, once it is predicted to gain under 4 meV more in the first or 8 meV in the second, and that gain is counted. One that runs out of steps may have up to 50 meV left. The size correction (after Kumagai and Oba) uses a static permittivity of 6.9 to 11.3 by axis.", "Cl₂ and O₂ are taken as no richer than at 1000 K and 1 bar, and all else is at 0 K.", "The remaining notes are on the crystal's structure and ground state.", "r²SCAN puts Cu's and Ag's filled d levels too high, so such a compound's gap is typically 0.8 to 1.5 eV too narrow, and can close."], "caution": "Some of these results are doubtful; see the notes after them.", "values": {"host_band_gap_eV": 2.45, "stable_charges": [1, 0], "transition_levels": [{"charges": "+1/0", "above_valence_band_eV": 2.38, "below_conduction_band_eV": 0.07, "kind": "shallow donor"}], "formation_energy_with_fermi_level_at_valence_band_top_eV": {"+1": 2.19, "0": 4.57, "-1": 7.43}, "formation_energy_with_fermi_level_in_mid_gap_eV": 3.42, "growth_for_these_energies": {"favours_the_defect": "most", "chemical_potentials_from_elements_at_0_K_eV": {"Cl": -1.2, "O": -1.64}, "in_equilibrium_with": ["Cl₂ gas at 1000 K and 1 bar", "elemental Cu", "solid Ga₂O₃ from the Materials Project"]}}, "structure": {"cell": {"a": 2.966, "c": 17.149}, "sites": [["Cu", "3a", 0, 0, 0], ["Ga", "3b", 0, 0, 0.5], ["O", "6c", 0, 0, 0.1079]], "relaxed_in": "r²SCAN", "starting_structure": "a calculated one from the Materials Project"}, "ground_state": {"method": "r²SCAN", "program": "our DFT code", "energy_above_hull_meV_per_atom": 0, "magnetic_order": "none"}, "notes_on_the_results": {"notes": ["Aligned by the mean electrostatic potential, HSE06's valence-band top lies 0.83 eV below r²SCAN's, and its conduction-band bottom 0.31 eV above r²SCAN's, whose gap is 1.31 eV with the supercell's settings. Unless it is said below, a deep level stays put while those edges move, so its depth changes by that edge's shift.", "The level (+1/0) is shallow: no deeper state of its electron was found by a search that began in PBEsol, and a hydrogen-like model with a calculated band mass of 0.49 free-electron masses binds it by roughly 0.072 eV. No negative state was found to be stable in the gap (though the crossing (+1/−1) lies only 0.17 eV inside the conduction band).", "At a charge of +1, it has 1 Cu at 1.96 Å and 3 Ga at 2.36 Å, where O had 1 Cu at 1.85 Å and 3 Ga at 1.99 Å, and lies 0.3 Å off the site.", "At a charge of −1 it or the atoms near it can rearrange, but the best such structure that was found misses being stable by 0.41 eV where it comes nearest: it has 3 Cu at 2.13 to 2.44 Å, where O had 1 Cu at 1.85 Å and 3 Ga at 1.99 Å (of which 3 Ga are now 2.86 to 3.45 Å away), and lies 1.8 Å off the site, and one Cu atom has moved 1.0 Å off its site.", "At a charge of −1 the extra electrons spread widely from each of the search's usual starting structures that settled in PBEsol, whose conduction band lies too low. So four distorted starting structures were relaxed again at a k-point where that band lies 0.82 eV higher. The lowest structure that kept those electrons localised was relaxed in r²SCAN at the usual k-point, and kept them there too.", "Only the nearest neighbours are listed, so longer bonds may be left out. HSE06 often makes so wide a gap too narrow, by a few tenths of an eV or, in the widest, by over 2 eV, so levels may lie further from one edge or both than is given, and one just inside the true gap may be missed. The edges' error also passes into the formation energies of charged states, and of those with a shallow or localised carrier."]}, "run_times": {"this_property": ["Our DFT code, r²SCAN single point (4 atoms, 256 k-points): 2 s on 4 vCPUs (AMD EPYC).", "Our DFT code, HSE06 single point with band energies (4 atoms, 432 k-points, bands at 2 k-points): 19 s on 16 vCPUs (AMD EPYC).", "Our DFT code, r²SCAN single point with band energies (4 atoms, 400 k-points, bands at 4 k-points): 3 s on 4 vCPUs (AMD EPYC).", "Our DFT code, r²SCAN DFPT Γ-point phonons, permittivity and Born charges with their ground state (4 atoms, 432 k-points, further k-points of its own for the field's response): 21 s on 4 vCPUs (AMD EPYC).", "pydefect, finite-size charge corrections, 9 runs: 2 to 3 s each on 4 vCPUs (AMD EPYC), summing to 21 s.", "Its runs, timed or not, include those on the perfect crystal, and any on an element, but not those behind its hull of competing phases."]}}